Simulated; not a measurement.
{"formula": "Hf2Ni6Ga", "space_group": "P-3m1", "property": "plasma frequency and Fermi velocity", "method": {"name": "r²SCAN", "program": "The DFT code and BoltzTraP2 26.3.1", "known_error": "In our tests on 28 metals, its plasma frequencies missed the measured ones by 13% in the median and were mostly too high, most of all in the magnets Fe and FeSn, at 1.7 and 2.6 times the measured."}, "notes": ["BoltzTraP2 interpolated the bands from 4332 irreducible k-points. The sums over the Fermi surface are at 300 K, without spin–orbit coupling. The plasma frequency is Drude's, unscreened. All electrons are taken to have one mean free path λ, which isn't calculated. Correlations that make electrons heavier are left out."], "structure": {"cell": {"a": 5.028, "c": 5.378}, "sites": [["Hf", "2d", "1/3", "2/3", 0.1617], ["Ni", "6i", 0.1759, 0.8241, 0.6715], ["Ga", "1a", 0, 0, 0]], "relaxed_in": "r²SCAN", "starting_structure": "a calculated one from the Alexandria database"}, "values": {"plasma_frequency_eV": 3.45, "rms_fermi_velocity_1e5_m_per_s": 3.52, "resistivity_times_mean_free_path_1e-16_ohm_m2": 16.0, "lowest_plasma_frequency_eV": 3.04, "highest_plasma_frequency_eV": 4.15, "resistivity_times_mean_free_path_along_best_axis_1e-16_ohm_m2": 12.2, "resistivity_times_mean_free_path_along_worst_axis_1e-16_ohm_m2": 19.0}, "ground_state": {"method": "r²SCAN", "program": "dft", "energy_above_hull_meV_per_atom": 91, "magnetic_order": "none"}, "notes_on_the_results": {"notes": ["The plasma frequency is 3.04 eV in the ab plane and 4.15 along c, with a root mean square of 3.45. On their own k-mesh, these sums have 0.48 states per eV and atom at the Fermi level.", "The resistivity times λ is 19.0 × 10⁻¹⁶ Ω m² in the ab plane and 12.2 along c, with a harmonic mean of 16.0."]}, "run_times": {"this_property": ["r²SCAN single point with band energies (9 atoms, 486 k-points, bands at 88 k-points): 30 s on 4 vCPUs (Intel Xeon).", "r²SCAN single point with band energies, 12 runs (9 atoms, 486 k-points): from 14 s (bands at 1,083 k-points) to 62 s (bands at 320 k-points) on 16 vCPUs, summing to 5.5 min.", "BoltzTraP2, band interpolation and Boltzmann transport, 4 runs (9 atoms, 7 bands): from 4 s (88 irreducible k-points) to 11 s (1,286 irreducible k-points) on 4 vCPUs (AMD EPYC), summing to 26 s.", "BoltzTraP2, band interpolation and Boltzmann transport (9 atoms, 7 bands, 4,332 irreducible k-points): 52 s on 32 vCPUs (AMD EPYC).", "Together these used 2.0 vCPU-hours."]}}